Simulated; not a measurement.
{"formula": "K2PtO2", "space_group": "Cmc2_1", "property": "Bader charges", "method": {"name": "r²SCAN, with Bader's analysis of the density", "program": "our DFT code", "known_error": "In our tests on over 100 crystals, our DFT code's and VASP's mean charges of an element differed by 0.01 e in the median, and by about 0.3 e at most, in perchlorates, where our DFT code's match a calculation with all the electrons."}, "notes": ["A Bader charge is not an oxidation state: in a salt it's usually smaller, and in an alloy it also counts how the atoms share the space.", "Our own script averages the atoms' charges, and gives any maximum of the density on a bond between two like atoms of a non-metal or metalloid to those atoms.", "The values leave out spin–orbit coupling.", "The remaining notes are on the crystal's structure and ground state.", "In our tests on compounds of Rh, Ir, Pd, Pt or Au with oxygen or a halogen, the gap in r²SCAN was typically 30 to 50% narrower than HSE06's, which may itself be too wide."], "values": {"mean_charges_e": {"K": 0.81, "Pt": 0.62, "O": -1.11}, "mean_basin_volumes_Å3": {"K": 17.9, "Pt": 21.5, "O": 13.3}}, "structure": {"cell": {"a": 3.191, "b": 11.028, "c": 9.519}, "sites": [["K", "4a", 0, 0.1063, 0], ["K", "4a", 0, 0.3501, 0.1777], ["Pt", "4a", 0, 0.3804, 0.8425], ["O", "4a", 0, 0.0255, 0.2599], ["O", "4a", 0, 0.2108, 0.4313]], "relaxed_in": "r²SCAN", "starting_structure": "a calculated one from the Open Quantum Materials Database"}, "ground_state": {"method": "r²SCAN", "program": "our DFT code", "energy_above_hull_meV_per_atom": 0, "magnetic_order": "none"}, "run_times": {"this_property": ["Our DFT code, r²SCAN single point with Bader charges (10 atoms, 240 k-points): 35 s on 4 vCPUs (Intel Xeon)."]}}